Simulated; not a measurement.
{"material": "amorphous SiO₂/largely crystalline HfO₂ with an oxide layer of 75% Ti and 25% Dy", "family": "dipole layers between amorphous silica and largely crystalline hafnia", "design": {"dopant": "Dy", "codopant": "Ti", "share": 75}, "added_cations_1e14_per_cm2": {"Dy": 1.81, "Ti": 5.44}, "method": "Learned potentials made this structure. NEP89 quenched the two films, and PET-MAD relaxed them, and then, with every mass set to 25 u, melted the middle of the stack at 5000 K, held it at 3200 K for 4.5 ps, cooled it to 1400 K in 9 ps and then to 100 K, and relaxed it. r²SCAN in our DFT code at 500 eV (PAW, Γ point, dipole correction) then relaxed it for up to 12 steps, towards 0.12 eV/Å. Atoms tagged 0 stayed where the potentials put them, and those tagged 2 moved as one body. The undoped stacks' and crystalline oxides' values were calculated beforehand in our DFT code, with the same PAW files. A threshold shift is the vacuum step of a blank, which is the same stack with a layer of HfO₂, less this stack's. The learned potential is poor for open 4f shells, so it melted Y in place of Dy, and only the DFT relaxation tells the two apart. There Dy is trivalent, with its 4f electrons held in the core, so their levels are left out of the gap.", "check_against_measurements": "This method missed its check: for six elements, differences between mean shifts were 0.32 V off, where 0.25 was allowed and predicting no change gives 0.44. That supports a large change's direction, and not its size. The other quantities are unchecked. Measured with Dy alone, in other stacks: about −0.25 V from a 1 nm cap, of which an unknown share reached the interface (Van Elshocht et al., Journal of Vacuum Science and Technology B 27, 209, 2009). Measured with Ti alone, in other stacks: about +0.25 V for 1 nm of its oxide (Maeng et al., Applied Physics Letters 96, 082905, 2010).", "limits": "There is no silicon channel, gate metal or fixed charge, and the layer was put at the interface by hand. The potentials have no explicit long-range electrostatics. PET-MAD's energies favour large dipoles more than r²SCAN's do, so it probably exaggerates differences between layers. The slab's free faces can set its gap. The melt's height is fixed by an assumed volume for each oxide, which the added thickness mostly repeats.", "note": "This is one small glass. Its step scatters from glass to glass by 0.6 to 1.2 V, depending on the layer, so only the mean of many is a prediction. A state's shares are as our DFT code divides it among the atoms, and another division would give other shares.", "caution": "Some of these results are doubtful; see the notes after them.", "zero_of_the_shifts": "The blank only adds HfO₂ to HfO₂, which should shift nothing, yet its vacuum step lies 0.26 ± 0.05 V from that of the stack with no layer, for an unknown cause. So the zero of these shifts is unsure by about that much, and those from the blank were mostly more negative than the measured ones. This layer's mean shift is negative from the blank and positive from the stack with no layer, so the calculation doesn't show which way it moves a threshold.", "threshold_shift_of_all_cells_V": {"mean": -0.011, "standard_error": 0.064, "cells": 127, "mean_from_the_stack_with_no_layer": 0.257}, "r2SCAN": {"vacuum_step_hafnia_less_silica_eV": -1.157, "slab_gap_eV": 2.74, "highest_filled_state_shares": {"O": 0.94, "Si": 0.03, "Hf": 0.0, "Ti": 0.01, "Dy": 0.02}, "lowest_empty_state_shares": {"O": 0.18, "Si": 0.01, "Hf": 0.01, "Ti": 0.79, "Dy": 0.0}, "threshold_shift_V": -0.414, "largest_force_left_eV_per_angstrom": 0.093, "dopants": {"Dy": {"effective_coordination_number": 5.17, "oxygen_bond_angstrom": 2.252, "share_of_its_oxygens_on_Si": 0.64, "share_of_its_oxygens_on_Hf": 0.36}, "Ti": {"effective_coordination_number": 4.48, "oxygen_bond_angstrom": 1.883, "share_of_its_oxygens_on_Si": 0.32, "share_of_its_oxygens_on_Hf": 0.68}}, "Si_O_Si_bridges": 43, "oxygens_on_one_Si": 11, "O_O_bonds": 0}, "structure_from_the_learned_potentials": {"cell_angstrom": [10.5, 10.5, 29.0], "elements": "O Si Si O O Si Si O O Si O O O O O O Si Si O O O O O Si O O O O O Si O O Si Si Si O O O O O Si O Si O O Si O Si O O O O O O Si Si Si O Si O Si O O O O O Si Si Si O O O O O O O Hf O O Hf Hf O Hf O Hf O O Hf O O O Hf O O Hf O Hf O O Hf O O O O Hf O O O Hf Hf O O O Hf O Hf O Hf O O O Hf O Hf O Hf O O O Hf O O Hf O O Hf O Hf O O O Hf O O Ti O O O Ti Ti Ti O O O O O Ti O Dy O O Ti O O Dy O O", "tags": "01110110100100100000110011110000010110001101001101000110001101001101100012212112121121211212222111121122221221122221211121122112121112212211212211111111111111111111111", "positions_angstrom": [[3.617, 1.126, 7.37], [10.454, 1.102, 11.779], [7.299, 2.383, 11.016], [7.754, 1.046, 10.159], [2.63, 7.328, 5.544], [6.243, 6.183, 12.496], [2.72, 1.796, 11.458], [6.095, 4.151, 5.781], [7.802, 6.038, 12.681], [1.507, 3.139, 6.166], [9.418, 0.23, 5.998], [1.408, 7.852, 9.761], [2.141, 4.634, 5.927], [0.182, 6.115, 5.99], [6.044, 2.95, 10.159], [10.441, 2.784, 5.834], [6.279, 2.517, 5.971], [1.749, 6.162, 6.32], [7.219, 9.412, 6.849], [8.988, 1.961, 7.92], [0.14, 10.031, 12.363], [9.257, 1.312, 12.868], [2.459, 2.173, 5.27], [8.832, 9.543, 6.95], [6.383, 2.192, 12.447], [4.091, 8.826, 10.622], [9.765, 8.592, 14.086], [3.084, 0.346, 12.008], [9.32, 8.074, 6.554], [2.61, 7.685, 8.639], [4.846, 8.746, 6.31], [6.202, 2.205, 7.57], [6.778, 5.261, 6.771], [5.016, 8.392, 14.385], [9.443, 6.507, 6.926], [10.286, 1.09, 10.183], [8.484, 3.391, 11.239], [1.699, 2.822, 7.761], [9.465, 6.393, 8.557], [7.808, 2.2, 5.519], [9.639, 10.348, 13.798], [5.801, 6.875, 11.075], [3.26, 8.761, 6.087], [0.212, 0.483, 14.859], [5.09, 1.649, 5.254], [9.194, 1.832, 6.296], [2.79, 1.684, 9.859], [3.548, 9.327, 12.078], [9.324, 9.931, 8.449], [0.486, 5.243, 10.388], [3.969, 6.852, 8.953], [2.619, 8.9, 7.565], [6.53, 4.688, 8.271], [9.786, 6.36, 19.125], [5.091, 3.251, 12.803], [3.077, 2.262, 8.397], [6.088, 8.315, 7.217], [6.265, 6.781, 6.726], [0.166, 6.677, 9.788], [1.216, 2.1, 12.017], [3.602, 1.123, 5.74], [3.171, 1.342, 15.248], [8.343, 5.433, 6.426], [1.749, 6.509, 7.927], [6.122, 8.94, 15.508], [8.055, 10.2, 14.311], [5.746, 3.326, 8.648], [9.053, 0.888, 9.16], [5.02, 7.672, 9.94], [5.972, 8.356, 8.849], [3.092, 10.142, 5.237], [4.138, 3.494, 8.498], [5.634, 7.033, 13.764], [0.35, 7.834, 21.74], [0.399, 9.585, 23.694], [7.656, 6.478, 15.814], [1.765, 9.583, 22.22], [0.015, 1.134, 18.736], [5.246, 4.087, 16.865], [7.013, 2.576, 22.238], [3.758, 0.807, 19.735], [5.602, 0.831, 21.75], [6.507, 2.647, 17.815], [4.913, 2.507, 19.187], [9.605, 4.327, 23.33], [0.717, 6.379, 13.49], [8.457, 9.581, 23.76], [8.805, 4.51, 19.754], [1.679, 7.754, 18.331], [8.125, 4.326, 21.951], [7.694, 4.5, 17.991], [7.013, 6.077, 22.238], [3.2, 9.581, 23.754], [8.459, 6.08, 23.76], [1.764, 2.582, 22.217], [2.298, 9.825, 20.156], [1.077, 5.808, 18.283], [1.318, 2.523, 16.574], [7.675, 2.898, 15.94], [7.017, 9.578, 22.233], [6.903, 7.775, 18.291], [5.786, 1.105, 16.604], [5.643, 2.576, 23.71], [5.598, 4.326, 21.752], [1.763, 6.083, 22.219], [2.879, 7.833, 21.936], [5.065, 5.496, 19.285], [8.128, 7.828, 21.946], [9.603, 7.829, 23.33], [3.627, 4.307, 19.798], [2.128, 5.672, 20.029], [5.599, 7.822, 21.751], [8.458, 2.576, 23.763], [9.606, 0.83, 23.329], [5.644, 6.075, 23.71], [8.379, 7.81, 19.675], [0.348, 4.332, 21.738], [1.135, 9.696, 18.617], [2.513, 0.933, 18.129], [7.457, 9.633, 20.156], [0.401, 2.582, 23.695], [3.515, 3.227, 15.954], [3.556, 8.308, 15.023], [4.346, 4.33, 23.332], [5.643, 9.579, 23.701], [8.571, 4.7, 15.899], [7.551, 6.032, 20.234], [2.882, 0.831, 21.934], [7.939, 2.629, 20.001], [4.347, 7.829, 23.332], [7.634, 0.836, 18.19], [1.86, 6.36, 16.246], [8.802, 0.668, 19.793], [2.878, 4.335, 21.936], [0.399, 6.08, 23.696], [6.42, 9.796, 17.585], [0.353, 0.836, 21.738], [4.348, 0.829, 23.33], [1.743, 9.539, 16.627], [2.342, 2.553, 20.114], [8.13, 0.829, 21.943], [5.899, 6.058, 17.672], [3.201, 2.582, 23.746], [3.201, 6.084, 23.751], [1.261, 2.529, 18.449], [10.339, 5.161, 16.629], [4.935, 10.048, 18.801], [4.388, 7.212, 17.215], [0.5, 8.016, 12.623], [0.918, 5.244, 14.941], [8.087, 8.359, 15.258], [2.3, 8.397, 12.515], [9.99, 7.366, 11.215], [4.834, 9.39, 13.106], [4.991, 2.98, 14.391], [0.07, 3.87, 18.94], [1.654, 0.791, 15.919], [9.797, 4.398, 14.316], [9.605, 5.011, 12.076], [2.42, 4.269, 14.729], [3.741, 2.894, 12.016], [2.787, 7.844, 16.627], [5.481, 4.755, 12.48], [8.454, 9.07, 16.731], [6.743, 1.455, 14.653], [9.813, 9.296, 19.389], [2.647, 4.123, 17.969]]}, "structure_after_r2SCAN": {"cell_angstrom": [10.5, 10.5, 29.0], "elements": "O Si Si O O Si Si O O Si O O O O O O Si Si O O O O O Si O O O O O Si O O Si Si Si O O O O O Si O Si O O Si O Si O O O O O O Si Si Si O Si O Si O O O O O Si Si Si O O O O O O O Hf O O Hf Hf O Hf O Hf O O Hf O O O Hf O O Hf O Hf O O Hf O O O O Hf O O O Hf Hf O O O Hf O Hf O Hf O O O Hf O Hf O Hf O O O Hf O O Hf O O Hf O Hf O O O Hf O O Ti O O O Ti Ti Ti O O O O O Ti O Dy O O Ti O O Dy O O", "tags": "01110110100100100000110011110000010110001101001101000110001101001101100012212112121121211212222111121122221221122221211121122112121112212211212211111111111111111111111", "positions_angstrom": [[3.617, 1.126, 7.37], [10.503, 0.891, 11.776], [7.315, 2.279, 10.939], [7.748, 0.962, 10.083], [2.63, 7.328, 5.544], [6.291, 5.988, 12.394], [2.8, 1.685, 11.44], [6.095, 4.151, 5.781], [7.851, 6.12, 12.688], [1.507, 3.139, 6.166], [9.418, 0.23, 5.998], [1.455, 7.793, 9.817], [2.141, 4.634, 5.927], [0.182, 6.115, 5.99], [6.077, 2.938, 10.138], [10.441, 2.784, 5.834], [6.279, 2.517, 5.971], [1.749, 6.162, 6.32], [7.219, 9.412, 6.849], [8.988, 1.961, 7.92], [0.214, 9.778, 12.212], [9.302, 0.991, 12.888], [2.459, 2.173, 5.27], [8.832, 9.543, 6.95], [6.398, 1.903, 12.289], [4.304, 8.689, 10.761], [10.037, 8.177, 13.921], [3.393, 0.301, 11.969], [9.32, 8.074, 6.554], [2.61, 7.685, 8.639], [4.846, 8.746, 6.31], [6.202, 2.205, 7.57], [6.778, 5.261, 6.771], [5.147, 8.119, 14.343], [9.443, 6.507, 6.926], [10.287, 1.064, 10.195], [8.497, 3.265, 11.248], [1.699, 2.822, 7.761], [9.465, 6.393, 8.557], [7.808, 2.2, 5.519], [9.778, 9.937, 13.679], [5.871, 6.554, 10.907], [3.26, 8.761, 6.087], [0.344, 0.026, 14.765], [5.09, 1.649, 5.254], [9.194, 1.832, 6.296], [2.784, 1.622, 9.835], [3.766, 9.272, 12.168], [9.324, 9.931, 8.449], [0.53, 5.118, 10.26], [3.969, 6.852, 8.953], [2.619, 8.9, 7.565], [6.53, 4.688, 8.271], [10.049, 5.74, 18.862], [5.176, 3.002, 12.723], [3.077, 2.262, 8.397], [6.088, 8.315, 7.217], [6.265, 6.781, 6.726], [0.203, 6.58, 9.735], [1.304, 1.824, 12.065], [3.602, 1.123, 5.74], [3.347, 0.784, 15.075], [8.343, 5.433, 6.426], [1.749, 6.509, 7.927], [6.4, 8.339, 15.384], [8.204, 9.63, 14.118], [5.746, 3.326, 8.648], [9.078, 0.877, 9.143], [5.093, 7.556, 9.93], [5.972, 8.356, 8.849], [3.092, 10.142, 5.237], [4.138, 3.494, 8.498], [5.406, 6.76, 13.529], [0.766, 7.186, 21.525], [0.815, 8.938, 23.48], [7.828, 5.834, 15.636], [2.18, 8.936, 22.005], [0.284, 0.514, 18.575], [5.43, 3.481, 16.667], [7.429, 1.929, 22.023], [4.05, 0.179, 19.491], [6.018, 0.184, 21.535], [6.699, 2.029, 17.46], [5.175, 1.883, 18.926], [10.021, 3.68, 23.115], [0.963, 6.06, 13.246], [8.873, 8.934, 23.545], [9.064, 3.856, 19.508], [2.009, 7.142, 18.192], [8.541, 3.679, 21.736], [7.964, 3.806, 17.753], [7.429, 5.43, 22.023], [3.616, 8.934, 23.539], [8.875, 5.433, 23.545], [2.18, 1.935, 22.002], [2.647, 9.187, 19.944], [1.341, 5.191, 18.08], [1.535, 1.925, 16.421], [7.833, 2.335, 15.588], [7.432, 8.931, 22.019], [7.138, 7.159, 18.059], [6.046, 0.475, 16.307], [6.059, 1.929, 23.496], [6.014, 3.679, 21.537], [2.179, 5.436, 22.005], [3.295, 7.186, 21.721], [5.358, 4.902, 19.057], [8.544, 7.181, 21.732], [10.019, 7.182, 23.115], [3.945, 3.688, 19.551], [2.438, 5.037, 19.801], [6.015, 7.175, 21.536], [8.874, 1.929, 23.548], [10.021, 0.183, 23.114], [6.06, 5.428, 23.496], [8.625, 7.167, 19.427], [0.764, 3.685, 21.523], [1.374, 9.079, 18.486], [2.761, 0.306, 17.912], [7.721, 9.0, 19.911], [0.816, 1.935, 23.48], [3.616, 2.687, 15.766], [3.756, 8.217, 15.1], [4.762, 3.683, 23.117], [6.059, 8.932, 23.486], [8.8, 4.096, 15.689], [7.844, 5.385, 20.001], [3.298, 0.184, 21.719], [8.277, 1.983, 19.868], [4.763, 7.182, 23.117], [7.893, 0.264, 17.954], [2.028, 5.896, 15.994], [9.044, 0.047, 19.56], [3.294, 3.688, 21.721], [0.815, 5.433, 23.481], [6.718, 9.198, 17.367], [0.769, 0.189, 21.523], [4.764, 0.182, 23.116], [1.767, 8.936, 16.501], [2.655, 1.924, 19.897], [8.546, 0.182, 21.728], [6.136, 5.449, 17.401], [3.617, 1.935, 23.532], [3.617, 5.436, 23.536], [1.527, 1.904, 18.282], [10.612, 4.53, 16.381], [5.186, 9.421, 18.514], [4.585, 6.478, 16.875], [0.748, 7.745, 12.492], [1.096, 4.825, 14.682], [8.32, 7.742, 14.998], [2.508, 8.371, 12.624], [10.031, 7.196, 11.171], [5.063, 9.318, 13.216], [5.067, 2.541, 14.254], [0.356, 3.276, 18.738], [1.853, 0.186, 15.782], [9.926, 4.103, 14.019], [9.609, 4.952, 11.95], [2.503, 3.738, 14.544], [3.78, 2.861, 11.934], [2.99, 7.302, 16.51], [5.764, 4.462, 12.5], [8.738, 8.396, 16.482], [6.854, 0.89, 14.3], [10.063, 8.656, 19.204], [2.892, 3.526, 17.742]]}, "notes_on_the_results": {"known_limit": "Where our DFT code holds a lanthanide's 4f shell in the core, it uses pslibrary's PAW files with an added f projector. That projector was set by agreement with VASP, so a repeat in VASP isn't wholly independent. "}, "run_times": ["melt and quench of 2 cells with the learned potential PET-MAD, 64 runs (167 atoms): 2,048 to 5,146 s each on 4 vCPUs (AMD EPYC, Intel Xeon).", "r²SCAN relaxation in our DFT code, 127 runs (167 atoms): 100 to 1,174 s each on 16 vCPUs (AMD EPYC, Intel Xeon).", "HSE06 single point in our DFT code, 4 runs (167 atoms): 507 to 1,115 s each on 16 vCPUs (AMD EPYC, Intel Xeon)."]}